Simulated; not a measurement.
{"series": "Loss of H from AsHZ2 as a radical, in the gas", "what_changes": "the ligand Z, which stays", "about": "These values are gathered from the members' own records, and the series may have further members that aren't given here. A pair of members is compared in the methods that have both. The methods disagree on it if two put it in opposite orders, each by more than any stated margin, and it's otherwise too close to tell if one is within that margin. Signs are counted likewise. A percentage is null where the mean size is within the margin. Agreement between methods doesn't show that they're right.", "quantities": [{"quantity": "the reaction's enthalpy at 298 K, in kJ/mol", "methods_and_checks": ["Single points, in Gaussian bases, on PBE0-D3(BJ) structures, with shared vibrational and spin–orbit terms. CCSD(T) is in a triple-zeta basis, with MP2's correction to quadruple zeta. A member may never have been made. The check that follows covers only the members that are marked as within it. On 36 measured main-group bond enthalpies (nearly all to H, halogens or alkyls, and none of them to Ga or In), ωB97M-V is off by a mean of 10 kJ/mol (3.1%), and passes the marks that were set beforehand."], "members": [{"member": "AsH3 (Z = H)", "note": "It's within the check.", "ωB97M-V": 306.4, "PBE0-D3(BJ)": 300.9, "r²SCAN-D4": 303.2, "ωB97M(2)": 311.4, "CCSD(T)": 309.7}, {"member": "AsHMe2 (Z = Me)", "note": "It's within the check.", "ωB97M-V": 299.7, "PBE0-D3(BJ)": 292.4, "r²SCAN-D4": 294.1, "ωB97M(2)": 305.2, "CCSD(T)": 303.7}, {"member": "AsHCl2 (Z = Cl)", "note": "It's within the check.", "ωB97M-V": 271.4, "PBE0-D3(BJ)": 263.6, "r²SCAN-D4": 264.5, "ωB97M(2)": 275.6, "CCSD(T)": 275.2}], "agreement": {"margin": 4.0, "all methods": {"on_each_member's_sign": {"agree": 3, "disagree": 0}, "on_each_pair's_order": {"agree": 3, "disagree": 0}}, "PBE0-D3(BJ) against ωB97M-V": {"on_each_member's_sign": {"agree": 3, "disagree": 0}, "on_each_pair's_order": {"agree": 3, "disagree": 0}, "mean_difference": -6.87, "mean_absolute_difference_as_percent_of_the_mean_size": 2.3, "mean_absolute_difference_in_changes_between_members_as_percent_of_their_mean_size": 6.6}, "r²SCAN-D4 against ωB97M-V": {"on_each_member's_sign": {"agree": 3, "disagree": 0}, "on_each_pair's_order": {"agree": 3, "disagree": 0}, "mean_difference": -5.23, "mean_absolute_difference_as_percent_of_the_mean_size": 1.8, "mean_absolute_difference_in_changes_between_members_as_percent_of_their_mean_size": 10.6}, "ωB97M(2) against ωB97M-V": {"on_each_member's_sign": {"agree": 3, "disagree": 0}, "on_each_pair's_order": {"agree": 3, "disagree": 0}, "mean_difference": 4.9, "mean_absolute_difference_as_percent_of_the_mean_size": 1.7, "mean_absolute_difference_in_changes_between_members_as_percent_of_their_mean_size": 3.7}, "CCSD(T) against ωB97M-V": {"on_each_member's_sign": {"agree": 3, "disagree": 0}, "on_each_pair's_order": {"agree": 3, "disagree": 0}, "mean_difference": 3.7, "mean_absolute_difference_as_percent_of_the_mean_size": 1.3, "mean_absolute_difference_in_changes_between_members_as_percent_of_their_mean_size": 2.0}}}, {"quantity": "the length of the bond that breaks, in Å", "methods_and_checks": ["Relaxed in PBE0-D3(BJ), in the DFT code. On 33 measured gas-phase bond lengths, PBE0-D3(BJ) is off by a mean of 0.009 Å (0.5%), and passes the marks that were set beforehand."], "members": [{"member": "AsH3 (Z = H)", "PBE0-D3(BJ)": 1.518}, {"member": "AsHMe2 (Z = Me)", "PBE0-D3(BJ)": 1.523}, {"member": "AsHCl2 (Z = Cl)", "PBE0-D3(BJ)": 1.527}]}]}